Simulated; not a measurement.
{"formula": "BaV2O6·H2O", "space_group": "P2_12_12_1", "property": "relaxed structure and ground state", "method": {"name": "revPBE+D3", "program": "dft", "in_general": "The crystal is relaxed with density functional theory in a plane-wave PAW code, using revPBE+D3, with spin. That is revPBE, a GGA functional, with the D3(BJ) correction for dispersion forces. DFT starts from a learned potential's guess (PET-MAD or PET-OMat) where that lies near the starting structure, and from the starting structure too where the guess goes far. A few collinear magnetic orders are tried wherever a moment survives, and the relaxation keeps the starting symmetry unless such an order lowers it. All this is at 0 K, for perfectly ordered crystals, without zero-point energy, spin–orbit coupling or a Hubbard U."}, "values": {"volume_Å3_per_atom": 13.7, "density_g_per_cm3": 3.57, "formation_energy_eV_per_atom": -2.132, "band_gap_eV": 3.12, "least_direct_gap_eV": 3.15, "magnetic_order": "none"}, "structure": {"cell": {"a": 7.435, "b": 9.031, "c": 9.791}, "sites": [["Ba", "4a", 0.232, 0.1049, 0.4696], ["V", "4a", 0.0297, 0.7714, 0.6761], ["V", "4a", 0.2171, 0.4971, 0.4893], ["O", "4a", 0.0052, 0.2352, 0.6602], ["O", "4a", 0.0511, 0.5958, 0.5892], ["O", "4a", 0.0987, 0.3804, 0.392], ["O", "4a", 0.095, 0.8568, 0.3426], ["O", "4a", 0.1469, 0.6032, 0.0846], ["O", "4a", 0.1624, 0.3736, 0.8853], ["O", "4a", 0.2128, 0.8753, 0.6687], ["H", "4a", 0.0117, 0.8669, 0.2647], ["H", "4a", 0.1525, 0.7604, 0.3319]], "relaxed_in": "revPBE+D3", "starting_structure": "one from the Crystallography Open Database (Avtamonova et al., Izvestiya Akademii Nauk SSSR, Neorganicheskie Materialy, 1988), to which we added H by geometry", "before_relaxation": {"space_group": "P2_12_12_1", "cell": {"a": 7.412, "b": 9.011, "c": 9.741}, "sites": [["Ba", "4a", 0.2448, 0.0999, 0.4794], ["V", "4a", 0.0343, 0.7667, 0.6771], ["V", "4a", 0.2296, 0.4954, 0.4953], ["O", "4a", 0.0089, 0.2387, 0.6584], ["O", "4a", 0.054, 0.5894, 0.5916], ["O", "4a", 0.118, 0.3785, 0.396], ["O", "4a", 0.125, 0.861, 0.321], ["O", "4a", 0.1341, 0.6052, 0.0925], ["O", "4a", 0.144, 0.3736, 0.8959], ["O", "4a", 0.2213, 0.8639, 0.6709], ["H", "4a", 0.0615, 0.8351, 0.2348], ["H", "4a", 0.1735, 0.7696, 0.3637]]}}, "notes_on_the_results": {"notes": ["Relaxed BaV₂O₆·H₂O: space group P2_12_12_1, 48 atoms in the primitive cell, 13.70 Å³ per atom, 3.57 g/cm³", "Neighbours: Ba has 10 O at 2.76 to 3.05 Å. V1 and V2 have 4 O at 1.65 to 1.81 Å [VO₄ tetrahedron, angles 105 to 114°]. O1, O3, O5 and O7 have 1 V at 1.65 to 1.67 Å and 2 Ba at 2.78 to 3.05 Å. O2 has 2 V at 1.81 Å (138° apart) and 1 Ba at 3.04 Å. O4 has 2 H at 0.98 and 0.99 Å (106° apart) and 1 Ba at 2.76 Å. O6 has 2 V at 1.79 and 1.80 Å (157° apart). H1 has 1 O at 0.99 Å, and faces 1 O at 1.74 Å (O–H···O 169°). H2 has 1 O at 0.98 Å, and faces 1 O at 1.91 Å (O–H···O 149°). The shortest V–V distance is 3.38 Å and Ba–V 3.55 Å.", "DFT ends in this structure both from the starting structure and from a learned potential's guess.", "Formation energy: −2.132 eV per atom, from bcc Ba (space group Im-3m), bcc V (space group Im-3m), O₂ molecules and H₂ molecules.", "Magnetism: no moments survive from a start with parallel spins.", "Band gap (revPBE+D3): 3.12 eV, indirect, from Γ to the zone-boundary point k = (0.5, 0.5, 0). The least direct gap is 3.15 eV, at Γ. Here k is in the reciprocal axes of the conventional cell."]}, "run_times": {"this_calculation": ["The learned potential PET-OMat, first guess at the structure, which DFT may not use (48 atoms): 13 s on 4 vCPUs (Intel Xeon).", "revPBE+D3 single point, 3 runs (48 atoms): from 18 s (3×3×3 k-mesh, spin-polarised) to 30 s (72 k-points) on 16 vCPUs, summing to 72 s.", "revPBE+D3 relaxation, 2 runs (48 atoms): 15 s (12 k-points, 7 steps) and 66 s (3×3×3 k-mesh, 8 steps) on 16 vCPUs (AMD EPYC).", "revPBE+D3 single point with band energies, 2 runs (48 atoms, 3×3×3 k-mesh): 12 s (bands at 8 k-points) and 33 s (bands at 43 k-points) on 16 vCPUs (AMD EPYC).", "s-dftd3, D3 dispersion energies at several volumes (48 atoms): 1 s on 4 vCPUs (Intel Xeon).", "Together these used 54 vCPU-minutes."]}}